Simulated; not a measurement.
{"formula": "CaRhGe3", "space_group": "Cmmm", "property": "electric field gradients and quadrupole couplings", "method": {"name": "r²SCAN", "program": "dft", "known_error": "In our tests on 74 crystals, 83 quadrupole couplings of various elements lay typically 10% from the measured ones, and within 25% four times in five, though small ones can be far off."}, "notes": ["The gradients are for atoms at rest. Vzz is the tensor's principal value of largest size. A coupling is the size of eQVzz/h, for the isotope's tabulated quadrupole moment Q (Stone, IAEA, INDC(NDS)-0833, 2021). A site's number counts its element's sites in the structure's order."], "caution": "Some of these results are doubtful; see the notes after them.", "structure": {"cell": {"a": 4.138, "b": 22.352, "c": 4.311}, "sites": [["Ca", "4i", 0, 0.1689, 0], ["Rh", "4j", 0, 0.3913, 0.5], ["Ge", "4i", 0, 0.445, 0], ["Ge", "4j", 0, 0.0548, 0.5], ["Ge", "4j", 0, 0.283, 0.5]], "relaxed_in": "r²SCAN", "starting_structure": "a calculated one from the Alexandria database"}, "values": {"sites": {"Ca": {"Vzz_1e21_V_per_m2": 1.0, "asymmetry": 0.14, "Vzz_axis": "along b", "isotope": "43Ca", "quadrupole_coupling_size_MHz": 0.984, "highest_NQR_line_MHz": 0.21}, "Rh": {"Vzz_1e21_V_per_m2": -6.04, "asymmetry": 0.22}, "Ge1": {"Vzz_1e21_V_per_m2": 14.6, "asymmetry": 0.23, "isotope": "73Ge", "quadrupole_coupling_size_MHz": 69.3, "highest_NQR_line_MHz": 11.5}, "Ge2": {"Vzz_1e21_V_per_m2": 16.7, "asymmetry": 0.1, "isotope": "73Ge", "quadrupole_coupling_size_MHz": 79.2, "highest_NQR_line_MHz": 13.2}, "Ge3": {"Vzz_1e21_V_per_m2": 7.08, "asymmetry": 0.74, "isotope": "73Ge", "quadrupole_coupling_size_MHz": 33.5, "highest_NQR_line_MHz": 5.34}}}, "ground_state": {"method": "r²SCAN", "program": "dft", "energy_above_hull_meV_per_atom": 73, "magnetic_order": "none"}, "notes_on_the_results": {"notes": ["At Rh, Ge1, Ge2 and Ge3, a coarser mesh of k-points may change the gradient by up to a quarter, or by 0.04 × 10²¹ V/m² where it is small.", "The remaining notes are on the crystal's structure and ground state.", "Another structure of this formula, one built by analogy with a form of BaRhGe₃, in space group I4mm, lies 36 meV per atom below the crystal."]}, "run_times": {"this_property": ["r²SCAN single point with electric field gradients, 2 runs (10 atoms): 10 s (900 k-points) and 29 s (2,160 k-points) on 16 vCPUs."]}}